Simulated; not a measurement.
{"formula": "Pd7Se2", "space_group": "P2_1/c", "property": "phonon spectrum", "method": {"name": "harmonic phonons by finite displacements in r²SCAN", "program": "The DFT code for the forces and phonopy 4.13 for the interpolation, with our own scripts for the force constants and sums", "known_error": "In our tests on crystals that r²SCAN makes metals without moments, the entropy at 298 K was typically 2% from the measured one and at worst 13% too low (13 crystals), the highest optical frequency at Γ, without any longitudinal shift, typically 4% and at worst 14% (14), and the zone's boundary wasn't tested."}, "notes": ["The force constants are from frozen waves at 8 distinct wavevectors, on a superlattice that is at least 10 Å across.", "The k-mesh stands for a supercell 43 Å across, and not the 48 or more that we aim at in a metal, to keep within our limits on one calculation's memory and time.", "The electrons are smeared by 0.15 eV, which weakens any anomaly that comes from the Fermi surface.", "The sums over the modes are given whether or not the crystal survives to each temperature, and leave out anharmonicity, thermal expansion and the electrons' part.", "The k-points can move a metal's low modes far: in our tests a denser mesh raised one by half in one metal, and made a large imaginary one real in another.", "An instability that the Fermi surface causes between the calculated wavevectors could be missed, as could a weak one to a uniform strain.", "The Debye temperature is that of a Debye spectrum with the same mean frequency, and can lie far from the usual one, which rests on the sound waves.", "The dispersion's lines are in the reciprocal axes of the conventional cell, and run from Γ up to the wave that doubles the primitive cell. A point with * is interpolated, which is least sure for the lowest branches, and can make a real mode imaginary.", "Wavevectors q are in the reciprocal axes of the conventional cell."], "structure": {"cell": {"a": 5.596, "b": 5.372, "c": 9.485, "beta": 93.62}, "sites": [["Pd", "2a", 0, 0, 0], ["Pd", "4e", 0.0708, 0.1547, 0.2926], ["Pd", "4e", 0.2955, 0.0816, 0.5738], ["Pd", "4e", 0.4696, 0.5985, 0.6498], ["Se", "4e", 0.2733, 0.7281, 0.8787]], "relaxed_in": "r²SCAN", "starting_structure": "a measured one from the Crystallography Open Database"}, "values": {"has_imaginary_modes": false, "highest_frequency_cm-1": 222, "optical_frequencies_at_gamma_cm-1": [41, 42, 50, 58, 63, 69, 73, 77, 81, 81, 82, 85, 86, 93, 94, 98, 99, 100, 100, 104, 111, 114, 117, 118, 118, 121, 124, 128, 132, 136, 137, 137, 139, 142, 143, 152, 155, 169, 170, 176, 176, 179, 183, 198, 202, 205, 205, 207, 208, 218, 222], "frequencies_at_zone_boundary_cm-1": {"q = (0, 0, 1/2)": [28, 28, 30, 30, 45, 45, 64, 64, 73, 73, 79, 79, 81, 81, 86, 86, 89, 89, 96, 96, 103, 103, 106, 106, 112, 112, 116, 116, 123, 123, 127, 127, 134, 134, 140, 140, 148, 148, 157, 157, 169, 169, 177, 177, 178, 178, 202, 202, 204, 204, 207, 207, 220, 220], "q = (0, 1/2, 0)": [35, 35, 50, 50, 57, 57, 65, 65, 69, 69, 79, 79, 86, 86, 88, 88, 91, 91, 93, 93, 102, 102, 109, 109, 114, 114, 117, 117, 120, 120, 129, 129, 132, 132, 139, 139, 147, 147, 154, 154, 172, 172, 174, 174, 187, 187, 192, 192, 207, 207, 211, 211, 219, 219], "q = (1/2, 0, 0)": [39, 40, 41, 43, 55, 57, 59, 60, 60, 64, 74, 75, 76, 80, 82, 83, 84, 87, 98, 98, 102, 107, 108, 111, 113, 113, 118, 123, 124, 125, 128, 132, 132, 142, 142, 145, 147, 148, 148, 154, 166, 167, 174, 182, 189, 189, 191, 191, 203, 205, 210, 210, 217, 219], "q = (1/2, 0, 1/2)": [39, 39, 45, 45, 50, 50, 62, 62, 66, 66, 74, 74, 76, 76, 79, 79, 89, 89, 99, 99, 105, 105, 112, 112, 113, 113, 118, 118, 125, 125, 129, 129, 134, 134, 143, 143, 147, 147, 158, 158, 168, 168, 176, 176, 188, 188, 195, 195, 202, 202, 211, 211, 218, 218], "q = (0, 1/2, 1/2)": [40, 40, 50, 50, 56, 56, 63, 63, 66, 66, 80, 80, 80, 80, 88, 88, 94, 94, 97, 97, 100, 100, 107, 107, 113, 113, 119, 119, 120, 120, 132, 132, 133, 133, 141, 141, 147, 147, 151, 151, 173, 173, 174, 174, 188, 188, 191, 191, 205, 205, 212, 212, 220, 220], "q = (1/2, 1/2, 0)": [42, 42, 48, 48, 55, 55, 62, 62, 73, 73, 76, 76, 83, 83, 85, 85, 89, 89, 95, 95, 100, 100, 105, 105, 111, 111, 119, 119, 124, 124, 130, 130, 136, 136, 138, 138, 148, 148, 162, 162, 167, 167, 175, 175, 184, 184, 197, 197, 206, 206, 212, 212, 218, 218], "q = (1/2, 1/2, 1/2)": [46, 46, 52, 52, 60, 60, 60, 60, 64, 64, 75, 75, 76, 76, 84, 84, 91, 91, 94, 94, 104, 104, 107, 107, 115, 115, 116, 116, 128, 128, 130, 130, 130, 130, 143, 143, 152, 152, 155, 155, 167, 167, 175, 175, 184, 184, 196, 196, 208, 208, 211, 211, 217, 217]}, "dispersion_cm-1": {"(ζ, 0, 0)": {"ζ = 0": [0, 0, 0, 41, 42, 51, 58, 63, 69, 73, 77, 81, 81, 82, 85, 86, 93, 94, 98, 99, 100, 100, 104, 111, 114, 117, 118, 118, 121, 124, 127, 132, 136, 137, 137, 139, 142, 143, 152, 155, 169, 170, 176, 176, 179, 183, 198, 202, 205, 205, 207, 208, 218, 222], "ζ = 1/4*": [25, 32, 40, 45, 54, 55, 57, 58, 63, 65, 71, 75, 80, 82, 83, 84, 89, 91, 91, 95, 99, 106, 110, 112, 114, 114, 118, 124, 124, 127, 129, 133, 134, 137, 140, 141, 142, 143, 152, 156, 167, 169, 173, 182, 183, 183, 198, 198, 202, 206, 208, 209, 218, 220], "ζ = 1/2": [39, 40, 41, 43, 55, 57, 59, 60, 60, 64, 74, 75, 76, 80, 82, 83, 84, 87, 98, 98, 102, 107, 108, 111, 113, 113, 118, 123, 124, 125, 128, 132, 132, 142, 142, 145, 147, 148, 148, 154, 166, 167, 174, 182, 189, 189, 191, 191, 203, 205, 210, 210, 217, 219]}, "(0, ζ, 0)": {"ζ = 0": [0, 0, 0, 41, 42, 51, 58, 63, 69, 73, 77, 81, 81, 82, 85, 86, 93, 94, 98, 99, 100, 100, 104, 111, 114, 117, 118, 118, 121, 124, 127, 132, 136, 137, 137, 139, 142, 143, 152, 155, 169, 170, 176, 176, 179, 183, 198, 202, 205, 205, 207, 208, 218, 222], "ζ = 1/4*": [26, 33, 39, 45, 53, 61, 62, 64, 67, 71, 75, 76, 82, 84, 84, 87, 91, 92, 95, 98, 99, 102, 103, 104, 112, 116, 118, 120, 121, 123, 126, 129, 134, 136, 141, 143, 144, 151, 151, 153, 167, 168, 176, 178, 183, 185, 195, 197, 202, 208, 208, 214, 217, 220], "ζ = 1/2": [35, 35, 50, 50, 57, 57, 65, 65, 69, 69, 79, 79, 86, 86, 88, 88, 91, 91, 93, 93, 102, 102, 109, 109, 114, 114, 117, 117, 120, 120, 129, 129, 132, 132, 139, 139, 147, 147, 154, 154, 172, 172, 174, 174, 187, 187, 192, 192, 207, 207, 211, 211, 219, 219]}, "(0, 0, ζ)": {"ζ = 0": [0, 0, 0, 41, 42, 51, 58, 63, 69, 73, 77, 81, 81, 82, 85, 86, 93, 94, 98, 99, 100, 100, 104, 111, 114, 117, 118, 118, 121, 124, 127, 132, 136, 137, 137, 139, 142, 143, 152, 155, 169, 170, 176, 176, 179, 183, 198, 202, 205, 205, 207, 208, 218, 222], "ζ = 1/4*": [15, 15, 35, 38, 39, 45, 54, 67, 70, 76, 77, 78, 82, 83, 85, 90, 90, 91, 95, 99, 100, 103, 104, 109, 112, 113, 116, 118, 123, 124, 126, 128, 133, 137, 138, 141, 144, 149, 152, 156, 169, 171, 175, 177, 178, 182, 199, 202, 205, 205, 207, 207, 219, 221], "ζ = 1/2": [28, 28, 30, 30, 45, 45, 64, 64, 73, 73, 79, 79, 81, 81, 86, 86, 89, 89, 96, 96, 103, 103, 106, 106, 112, 112, 116, 116, 123, 123, 127, 127, 134, 134, 140, 140, 148, 148, 157, 157, 169, 169, 177, 177, 178, 178, 202, 202, 204, 204, 207, 207, 220, 220]}}, "density_of_states": {"bin_width_cm-1": 20, "percent_of_modes": [0, 4, 8, 12, 15, 13, 12, 10, 8, 7, 11, 0]}, "mean_frequency_cm-1": 123, "mean_frequency_by_element_cm-1": {"Pd": 113, "Se": 157}, "debye_temperature_of_the_mean_frequency_K": 236, "widest_gap_cm-1": 0, "zero_point_energy_meV_per_atom": 22.9, "vibrational_free_energy_meV_per_atom": {"50 K": 22, "100 K": 16, "200 K": -10, "298 K": -47, "600 K": -205, "1000 K": -474}, "vibrational_entropy_J_per_K_mol_atoms": {"50 K": 6.2, "100 K": 16.7, "200 K": 31.5, "298 K": 41.0, "600 K": 58.1, "1000 K": 70.8}, "isochoric_heat_capacity_J_per_K_mol_atoms": {"50 K": 10.9, "100 K": 19.0, "200 K": 23.2, "298 K": 24.1, "600 K": 24.7, "1000 K": 24.9}, "isochoric_specific_heat_at_298_K_J_per_g_K": 0.24, "mean_on_site_force_constant_N_per_m": {"Pd": 93, "Se": 131}, "rms_displacement_along_one_axis_at_298_K_Å": {"Pd": 0.103, "Se": 0.101}, "rms_displacement_along_one_axis_at_0_K_Å": {"Pd": 0.042, "Se": 0.042}, "rms_displacement_by_axis_at_298_K_Å": {"Pd": {"a": 0.105, "b": 0.1, "c": 0.105}, "Se": {"a": 0.096, "b": 0.091, "c": 0.115}}}, "ground_state": {"method": "r²SCAN", "program": "dft", "energy_above_hull_meV_per_atom": 17, "magnetic_order": "none"}, "notes_on_the_results": {"notes": ["The zone's boundary is listed only where a wave doubles the cell. The softest mode there has 88% of its kinetic energy on Pd and 12% on Se. Pd moves furthest.", "The spectrum has no gap wider than 6 cm⁻¹."]}, "run_times": {"this_property": ["r²SCAN single point, 132 runs: from 32 s (18 atoms, 256 k-points) to 3.5 min (36 atoms, 128 k-points) on 16 vCPUs, summing to 3.8 h.", "phonopy, phonon spectrum and thermal properties from given force constants (18 atoms): 2 s on 4 vCPUs (Intel Xeon).", "phonopy, phonon density of states from given force constants (18 atoms): 2 s on 4 vCPUs (Intel Xeon).", "phonopy, phonon dispersion from given force constants (18 atoms): 2 s on 4 vCPUs (Intel Xeon).", "Together these used 60 vCPU-hours."]}}